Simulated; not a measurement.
{"formula": "Zn3Al2Se6", "space_group": "R3", "property": "Raman spectrum", "method": {"name": "harmonic modes at Γ, from force constants, Born charges and Raman tensors by perturbation theory in r²SCAN, with Placzek's formula for a powder's areas at 532 nm and 300 K, off resonance", "program": "The DFT code, with our own scripts for the modes, their symmetries and their areas", "known_error": "In our tests on 40 insulators, half of 110 measured Raman lines were met within 1.4%, and nine in ten within 7%; the line of largest area was the one that is measured strongest in 8 of 10 crystals (whose spectra we took from memory), and no efficiency was set against a measured one."}, "notes": ["Strongest means of largest area. Widths aren't calculated, and a narrow line may stand taller.", "Only a few kinds of bond are examined in naming a mode's motion, so it may also stretch others.", "Stability away from Γ wasn't calculated.", "The remaining notes are on the crystal's structure and ground state.", "The gap in r²SCAN is typically 20 to 30% too narrow, by our tests."], "caution": "Some of these results are doubtful; see the notes after them.", "values": {"lines_allowed_by_symmetry": 20, "strongest_line_cm-1": 124, "strongest_line_percent_of_area": 44, "strongest_line_efficiency_1e-9_per_cm_per_sr": 540, "total_efficiency_1e-9_per_cm_per_sr": 1200, "lines": [{"frequency_cm-1": 60, "symmetry": "E", "area_percent_of_strongest": 23, "kinetic_energy_and_motion": "Se 65%, Zn 27%"}, {"frequency_cm-1": 73, "symmetry": "E", "area_percent_of_strongest": 5, "kinetic_energy_and_motion": "Se 51%, Zn 47%"}, {"frequency_cm-1": 80, "symmetry": "A", "area_percent_of_strongest": 4, "kinetic_energy_and_motion": "Se 74%, Zn 20%"}, {"frequency_cm-1": 92, "symmetry": "A", "area_percent_of_strongest": 17, "kinetic_energy_and_motion": "Se 59%, Zn 28%"}, {"frequency_cm-1": 93, "symmetry": "E", "area_percent_of_strongest": 2, "kinetic_energy_and_motion": "Zn 69%, Se 31%"}, {"frequency_cm-1": 124, "symmetry": "A", "area_percent_of_strongest": 100, "kinetic_energy_and_motion": "Se 78%, Zn 21%"}, {"frequency_cm-1": 128, "symmetry": "E", "area_percent_of_strongest": 17, "kinetic_energy_and_motion": "Se 82%, Al 15%"}, {"frequency_cm-1": 165, "symmetry": "A", "area_percent_of_strongest": 16, "kinetic_energy_and_motion": "Zn 58%, Se 40%; stretches Zn–Se"}, {"frequency_cm-1": 174, "symmetry": "E", "area_percent_of_strongest": 5, "kinetic_energy_and_motion": "Se 81%, Zn 18%; stretches Zn–Se"}, {"frequency_cm-1": 182, "symmetry": "A", "area_percent_of_strongest": 8, "kinetic_energy_and_motion": "Zn 61%, Se 38%; stretches Zn–Se"}, {"frequency_cm-1": 188, "symmetry": "E", "area_percent_of_strongest": 4, "kinetic_energy_and_motion": "Se 73%, Zn 27%; stretches Zn–Se"}, {"frequency_cm-1": 199, "symmetry": "E", "area_percent_of_strongest": 4, "kinetic_energy_and_motion": "Se 65%, Zn 35%; stretches Zn–Se"}, {"frequency_cm-1": 201, "symmetry": "A", "area_percent_of_strongest": 2, "kinetic_energy_and_motion": "Se 87%"}, {"frequency_cm-1": 212, "symmetry": "A", "area_percent_of_strongest": 1, "kinetic_energy_and_motion": "Se 99%"}, {"frequency_cm-1": 236, "symmetry": "A", "area_percent_of_strongest": 13, "kinetic_energy_and_motion": "Zn 69%, Se 31%; stretches Zn–Se"}, {"frequency_cm-1": 245, "symmetry": "E", "area_percent_of_strongest": 3, "kinetic_energy_and_motion": "Se 53%, Zn 47%; stretches Zn–Se"}, {"frequency_cm-1": 330, "symmetry": "A", "area_percent_of_strongest": "<1", "kinetic_energy_and_motion": "Al 82%, Se 17%; stretches Al–Se"}, {"frequency_cm-1": 339, "symmetry": "E", "area_percent_of_strongest": "<1", "kinetic_energy_and_motion": "Al 76%, Se 24%; stretches Al–Se"}, {"frequency_cm-1": 351, "symmetry": "A", "area_percent_of_strongest": "<1", "kinetic_energy_and_motion": "Al 86%; stretches Al–Se"}, {"frequency_cm-1": 364, "symmetry": "E", "area_percent_of_strongest": "<1", "kinetic_energy_and_motion": "Al 88%; stretches Al–Se"}], "optical_modes_by_where_symmetry_allows_them": {"Raman and infrared": "10A + 10E"}, "mean_electronic_permittivity": 5.79}, "structure": {"cell": {"a": 6.871, "c": 19.322}, "sites": [["Zn", "9b", 0.0058, 0.3153, 0], ["Al", "3a", 0, 0, 0.1646], ["Al", "3a", 0, 0, 0.501], ["Se", "3a", 0, 0, 0.29], ["Se", "3a", 0, 0, 0.6267], ["Se", "3a", 0, 0, 0.9476], ["Se", "9b", 0.0031, 0.3348, 0.1273]], "relaxed_in": "r²SCAN", "starting_structure": "a calculated one, made by putting other elements into a structure from the Materials Project or the Crystallography Open Database and relaxing it with the learned potential PET-OMat"}, "ground_state": {"method": "r²SCAN", "program": "dft", "energy_above_hull_meV_per_atom": 21, "magnetic_order": "none"}, "notes_on_the_results": {"notes": ["In the vibration at 124 cm⁻¹, with the largest move of an atom taken as 0.1 Å, the first-order changes of length include +0.01 to +0.06 Å for Zn–Se (2.37 to 2.52 Å long, and changing most at 2.52) and 0.00 to +0.05 Å for Al–Se (2.40 to 2.43 Å long, and changing most at 2.40).", "For the three strongest lines, the sites with at least 15% of the kinetic energy are: Se4 (58%), Zn (21%) and Se3 (17%) in the A line at 124 cm⁻¹; Se4 (47%) and Zn (27%) in the E line at 60 cm⁻¹; Se4 (80%) in the E line at 128 cm⁻¹. An element's sites are numbered in the structure's order.", "With a least direct gap of only 2.39 eV in r²SCAN, the Raman strengths are rough, and in our test a gap of 1.2 eV gave ZnO the wrong strongest line. They grow fast as a gap narrows, so any error in the gap shows in them, and a laser of 2.33 eV that is near the real gap, or above it, gives other strengths, by resonance.", "Polar modes are given at their transverse frequencies, with only the Raman area that is scattered within about 15 cm⁻¹ of those. Their longitudinal and oblique waves scatter at other frequencies, up to 382 cm⁻¹, and are left out of the lines, the total and the shares."]}, "run_times": {"this_property": ["r²SCAN DFPT Γ-point phonons, permittivity and Born charges with their ground state (11 atoms, 4×4×4 k-mesh, further k-points of its own for the field's response): 62 s on 16 vCPUs (AMD EPYC).", "r²SCAN DFPT Raman tensors and χ⁽²⁾ with their ground state (11 atoms, 4×4×4 k-mesh, 6×6×6 k-mesh for the density and further k-points of its own for the field's response): 8.9 min on 16 vCPUs (AMD EPYC).", "Together these used 2.6 vCPU-hours."]}}